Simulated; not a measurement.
{"formula": "YRhSn", "space_group": "Pnma", "property": "Mössbauer parameters", "of": {"nucleus": "119Sn"}, "method": {"name": "r²SCAN", "program": "dft", "known_error": "In our tests its isomer shifts missed 27 measured ones by 0.12 mm/s on average, and its splittings were typically a quarter off, and too large for tin(II)."}, "notes": ["The parameters are for atoms at rest. Velocities are for the γ ray of 23.87 keV. The splitting has the sign of eQVzz, for the excited level's tabulated quadrupole moment Q of −132 mb (Stone, IAEA, INDC(NDS)-0833, 2021).", "The isomer shift is against CaSnO₃ or SnO₂, from the density at the nucleus by a straight line that is fitted to the measured shifts of 27 sites. How well it ranks similar crystals hasn't been tested.", "Spin–orbit coupling is left out, which can move the gradients at and beside Sn. In our tests it moved some heavy elements' by next to nothing, and Bi's in Bi₂Se₃ by over half."], "values": {"sites": {"Sn": {"isomer_shift_mm_per_s": 1.63, "quadrupole_splitting_mm_per_s": -1.12, "Vzz_1e21_V_per_m2": 13.1, "asymmetry": 0.42, "Vzz_axis": "at 66° to its shortest bond (to Rh)"}}}, "structure": {"cell": {"a": 7.011, "b": 4.577, "c": 7.914}, "sites": [["Y", "4c", 0.0227, 0.25, 0.1896], ["Rh", "4c", 0.2723, 0.25, 0.9001], ["Sn", "4c", 0.1668, 0.25, 0.5747]], "relaxed_in": "r²SCAN", "starting_structure": "a calculated one from the Alexandria database"}, "ground_state": {"method": "r²SCAN", "program": "dft", "energy_above_hull_meV_per_atom": 0, "magnetic_order": "none"}, "notes_on_the_results": {"notes": ["By Löwdin's projections, Sn's valence shell holds 1.32 s and 2.95 p electrons, of which the p orbital along the axis of Vzz holds 0.90 electrons, and the two across it 1.02 each on average. These counts move charge from anions to cations, so they compare only between sites with like neighbours, and to about 0.03 electron. In our tests an imbalance of under 0.2 electron followed the gradient poorly. In a few test crystals an s electron was worth about +3.6 mm/s of shift, and a p electron −0.4."]}, "run_times": {"this_property": ["r²SCAN single point with electric field gradients, 2 runs (12 atoms): 11 s (360 k-points) and 19 s (756 k-points) on 16 vCPUs.", "r²SCAN single point (12 atoms, 360 k-points): 16 s on 16 vCPUs (AMD EPYC).", "Together these used 12 vCPU-minutes."]}}